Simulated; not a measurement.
{"formula": "Hf2FeZn", "space_group": "P4/mmm", "property": "optical response and colour of a metal", "method": {"name": "r²SCAN", "program": "dft", "known_error": "In our tests on 21 metals, its reflectance near 633 nm missed the measured one by 4 percentage points in the median, but by 19 to 28 in copper, TiN and AuAl₂, and in an earlier test by 38 in VN."}, "notes": ["The spectrum is that of independent particles, without local fields or spin–orbit coupling. The free electrons' damping isn't calculated, but taken as 0.1 eV. The transitions between bands are smeared by 0.1 eV, and their lifetimes, which would smooth peaks and dips, are left out.", "A reflectance is a flat surface's at normal incidence, and the colour is that of its mirror reflection in daylight. They and ε are means over polarisations. The film is free-standing and has that mean ε, and the sunlight is AM1.5G. The sphere is far smaller than the wavelength, and a value for a range is a mean over photon energy.", "These are the figures of the magnetic order that is given, and can change much with that order. The plasma energy and colour can be far off if the moments are false.", "The lowest plasmon is taken as the first energy at which ε₁ rises through zero with an ε₂ under 2, or under 5 if that zero is sharp. The strongest peak of energy loss can lie far higher. Over 8 eV ε₁ often grazes zero, so the plasmon can be many eV wide, and another zero could have counted. Its energy hasn't been tested against measurement.", "The remaining notes are on the crystal's structure and ground state.", "r²SCAN puts the magnetic metals Cr, Fe and Co too low in energy beside many of their compounds, so one that has been made can seem unstable, most of all where that element is among its competing phases.", "r²SCAN can give a metal moments that are too large, or that the real one lacks, and can choose the wrong order."], "structure": {"cell": {"a": 4.534, "c": 3.286}, "sites": [["Hf", "2e", 0, 0.5, 0.5], ["Fe", "1a", 0, 0, 0], ["Zn", "1c", 0.5, 0.5, 0]], "relaxed_in": "r²SCAN", "starting_structure": "a calculated one from the Alexandria database"}, "values": {"unscreened_plasma_energy_of_free_electrons_eV": 3.97, "least_unscreened_plasma_energy_over_polarisations_eV": 3.65, "polarisation_of_plasmon_and_onset": "along c", "lowest_plasmon_eV": 17.45, "interband_onset_eV": null, "reflectance_percent": {"450 nm": 50, "550 nm": 49, "633 nm": 49, "650 nm": 49}, "permittivity_at_633_nm": {"ε1": 5.9, "ε2": 20}, "interband_ε2": {"0.5 eV": 33, "0.75 eV": 30, "1 eV": 24, "1.25 eV": 20, "1.5 eV": 20, "2 eV": 19, "3 eV": 18, "5 eV": 9.2}, "colour_CIELAB": {"L*": 75, "a*": 1, "b*": -1, "C*": 1}, "sunlight_absorbed_by_an_opaque_piece_percent": 47, "daylight_through_a_10_nm_film_percent": 23, "width_of_hyperbolic_range_eV": 0.0, "absorption_of_a_small_sphere_in_water_um2_per_um3": {"400 to 700 nm": 12, "700 to 1350 nm": 5.7}, "mean_interband_ε2_from_800_to_2500_nm": 25}, "ground_state": {"method": "r²SCAN", "program": "dft", "energy_above_hull_meV_per_atom": 69, "magnetic_order": "ferrimagnetic"}, "notes_on_the_results": {"notes": ["The free electrons' plasma energy is 3.97 eV (3.6 across c and 4.6 along c). The plasmon is given for light polarised along c, where the crystal conducts best. That polarisation's ε₁ first rises through zero at 1.11 eV, but with an ε₂ of 23 that is too damped to count as a plasmon. The lowest zero that is sharp, or has little loss, is the plasmon at 17.45 eV.", "Up to 8 eV, the mean ε₂ of the transitions between bands has a local peak of 6.4 at 6.8 eV. For light polarised along c, the ε₂ of the transitions between bands is already over 1 at 0.3 eV, the lowest energy that is looked at, so no onset is given. A clear window, in which it stays under 1 just above the plasmon, is looked for only where the plasmon lies under 5 eV.", "At 633 nm, depending on the polarisation, it reflects 51% across c and 46% along c, a contrast of 5 points.", "The absorption of a small sphere of it in water has no strong, clear peak between 0.5 and 5 eV, but rises to 59 μm² per μm³ by 5 eV. The sphere's plasmon needs ε₁ near −3.5 and a small ε₂.", "From 6.26 eV to 6.72 eV, ε₁ is negative for one polarisation and positive for another, and that is the widest of several such stretches. But to count as hyperbolic it has to be larger in size than ε₂ in both, and no such range is 0.05 eV wide. Within that stretch it comes nearest at 6.42 eV, where ε is −1.0 + 5.4i across c and 0.96 + 5.1i along c."]}, "run_times": {"this_property": ["r²SCAN single point with independent-particle optics (4 atoms, 3,146 k-points, 1,573-point k-mesh for the optics, 77 bands, k·p interpolation between the k-points, spin-polarised): 2.6 min on 4 vCPUs (Intel Xeon)."]}}